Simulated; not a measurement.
{"formula": "La2RuGe2", "space_group": "C2/m", "property": "orbital make-up of the electronic states", "method": {"name": "r²SCAN, with Löwdin's projections of the states", "program": "our DFT code", "known_error": "In our tests on 61 crystals, our DFT code and VASP agreed within 0.05 eV on a centre and 1 point on a share nine times in ten, but another choice of orbitals often changes a share by 10 to 60% of itself, and typically moves a centre by 0.1 eV, or by 0.3 for an early metal's d and 0.7 for a metal's p."}, "notes": ["Our DFT code projects the states on free atoms' orbitals, made orthogonal by Löwdin's method, and our own script averages over energy, so counts and shares are approximate.", "A shell's centre is the mean energy of the middle 80% of its filled states, over all its element's atoms, and its marks are the means around their 10% and 90% points. Its count includes its share of the bonds, so a formally empty shell has one too.", "Energies are from the Fermi level, and states are counted down to −12 eV, or −17 for La 5d, Ge 4s and Ge 4p. A shell may have gaps between its marks, so its centre is a mean and needn't be a level. Weight in a distant band can pull a mark far out, and the centre too.", "Densities of states are of both spins, and are converged to about 5%, except beside narrow peaks and in dips. Those at the Fermi level are averaged over about 0.1 eV, so beside a steep edge they take in its tail.", "The rest of the states lies in shells that aren't named, such as most elements' outer s, or in no orbital, as between the atoms. Most metals' empty p shells aren't projected on, so their neighbours' counts and shares take in part of that weight.", "The d shell of La is wide enough to take in part of the neighbours' states, so its weight in the filled states and at the Fermi level can be too high.", "The f shell of La is empty in the free atom, so its count is mixed in from other states, and its weight in the filled states and at the Fermi level depends much on the projection.", "The remaining notes are on the crystal's structure and ground state.", "r²SCAN can give a metal moments that are too large, or that the real one lacks, and can choose the wrong order."], "caution": "The crystal's structure or ground state is in some doubt; see the notes after the results.", "structure": {"cell": {"a": 11.57, "b": 4.388, "c": 10.857, "beta": 120.26}, "sites": [["La", "4i", 0.0012, 0, 0.1706], ["La", "4i", 0.1836, 0, 0.6005], ["Ru", "4i", 0.2791, 0, 0.1196], ["Ge", "4i", 0.3314, 0, 0.9249], ["Ge", "4i", 0.5042, 0, 0.6333]], "relaxed_in": "r²SCAN", "starting_structure": "a calculated one, made by putting other elements into a structure from the Materials Project or the Crystallography Open Database and relaxing it with the learned potential PET-OMat"}, "values": {"filled_shells": {"La 5d": {"electrons_per_atom": 2.1, "centre_eV": -1.96, "lower_mark_eV": -6.8, "upper_mark_eV": -0.3}, "La 4f": {"electrons_per_atom": 0.2, "centre_eV": -1.48, "lower_mark_eV": -4.5, "upper_mark_eV": -0.2}, "Ru 4d": {"electrons_per_atom": 7.4, "centre_eV": -2.1, "lower_mark_eV": -4.0, "upper_mark_eV": -0.6}, "Ge 4s": {"electrons_per_atom": 1.4, "centre_eV": -8.42, "lower_mark_eV": -9.2, "upper_mark_eV": -5.7}, "Ge 4p": {"electrons_per_atom": 2.7, "centre_eV": -2.44, "lower_mark_eV": -4.3, "upper_mark_eV": -0.7}}, "states_at_the_fermi_level_per_eV_per_atom": 0.61, "mean_states_per_eV_per_atom_in_ranges_from_the_fermi_level": {"−1.5 to 0 eV": 0.84, "−0.3 to 0 eV": 0.74, "0 to 0.3 eV": 0.52, "0 to 1.5 eV": 0.65}, "shares_at_the_fermi_level_percent": {"La 5d": 48, "Ru 4d": 22, "Ge 4p": 17, "La 4f": 5, "Ge 4s": 2, "the rest": 7}, "states_at_the_fermi_level_per_eV_per_atom_of_its_element": {"La 5d": 0.73, "La 4f": 0.071, "Ru 4d": 0.66, "Ge 4s": 0.026, "Ge 4p": 0.26}}, "ground_state": {"method": "r²SCAN", "program": "our DFT code", "energy_above_hull_meV_per_atom": 61, "magnetic_order": "ferromagnetic", "kind_of_order_is_decided_in_this_method": false}, "notes_on_the_results": {"notes": ["Within 1.5 eV of the Fermi level the density of states, per eV and atom and averaged over about 0.1 eV, is highest (1.05) at −0.90 eV. Within 1.5 eV of the Fermi level it is lowest (0.50) at +0.15 eV.", "The remaining notes are on the crystal's structure and ground state.", "The magnetic order is undecided, since a rougher run with opposed spins, which are slight within the atomic spheres, ended near or below parallel spins and wasn't followed up."]}, "run_times": {"this_property": ["Our DFT code, r²SCAN single point with density of states (10 atoms, 9×9×9 k-mesh, 16×16×16 k-mesh for the density of states, spin-polarised): 5.8 min on 16 vCPUs (AMD EPYC)."]}}